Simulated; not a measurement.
{"formula": "Y2CoIrAl", "space_group": "Imm2", "property": "magnetic ordering temperature, exchange couplings and magnons", "method": {"name": "r²SCAN linear response, with a classical Monte Carlo", "program": "The DFT code and UppASD 6.0.2"}, "notes": ["The spins are turned slightly, with all the electrons free to relax, and the energy is mapped on E = −Σ J e·e over pairs of unit vectors, so a positive J favours parallel spins.", "The model leaves out anisotropy, which can hold a collinear order against a small gain.", "The Curie–Weiss temperature is much rougher than an ordering temperature, and can have the wrong sign where couplings compete.", "A coupling's neighbours are the number of such pairs that an atom of its first site has, on average.", "The values leave out spin–orbit coupling.", "The remaining notes are on the crystal's structure and ground state.", "r²SCAN puts the magnetic metals Cr, Fe and Co too low in energy beside many of their compounds, so one that has been made can seem unstable, most of all where that element is among its competing phases.", "r²SCAN can give a metal moments that are too large, or that the real one lacks, and can choose the wrong order."], "caution": "Some of these results are doubtful; see the notes after them.", "structure": {"cell": {"a": 4.174, "b": 8.5, "c": 5.513}, "sites": [["Y", "4d", 0, 0.2946, 0], ["Co", "2a", 0, 0, 0.2691], ["Ir", "2a", 0, 0, 0.7154], ["Al", "2b", 0, 0.5, 0.5023]], "relaxed_in": "r²SCAN", "starting_structure": "a calculated one from the Open Quantum Materials Database"}, "values": {"curie_temperature_K": null, "mean_field_temperature_K": 160, "curie_weiss_temperature_K": 159, "model_keeps_the_order": false, "magnon_bandwidth_meV": null, "mean_spins_with_what_they_induce_μB": {"Co": 0.99}, "chief_couplings": [{"pair": "Co–Co", "distance_Å": 4.17, "neighbours": 2, "J_meV": 6.32}, {"pair": "Co–Co", "distance_Å": 5.48, "neighbours": 8, "J_meV": 1.73}, {"pair": "Co–Co", "distance_Å": 5.51, "neighbours": 2, "J_meV": -2.02}, {"pair": "Co–Co", "distance_Å": 6.91, "neighbours": 4, "J_meV": 4.34}, {"pair": "Co–Co", "distance_Å": 8.05, "neighbours": 8, "J_meV": 0.34}, {"pair": "Co–Co", "distance_Å": 8.35, "neighbours": 2, "J_meV": 1.74}, {"pair": "Co–Co", "distance_Å": 8.5, "neighbours": 2, "J_meV": -0.97}]}, "ground_state": {"method": "r²SCAN", "program": "dft", "energy_above_hull_meV_per_atom": 52, "magnetic_order": "ferromagnetic"}, "notes_on_the_results": {"notes": ["In this calculation it is a metal.", "All of one atom's couplings add up to: Co +41.0 meV. The model fades them out between 12 and 24 Å, and each sum is of the faded ones, though the chief couplings are given whole.", "Cooled in UppASD, the model ends in a spiral with a period of about 51 Å, 0.19 meV per spin below this order. That gain is 0.9% of the cooled state's energy. In that state the Co–Co pairs at 5.48 Å that are parallel in this order have a mean cosine of +0.87, and the Co–Co pairs at 13.21 Å that are parallel in this order have a mean cosine of 0.00.", "In a classical Monte Carlo (UppASD) the cooled state orders at 124 K, against 160 K in mean field. Since that state isn't the collinear order that was calculated, only the mean-field figure, which is nearly the same for both, is given as a value. Moments this small change their size as they turn, which the model leaves out, so the temperatures may be wrong by a factor of two or more.", "The response is on a k-mesh of 1,080 points, with a smearing of 0.1 eV.", "A metal's distant couplings converge slowly. In our test on 142 metals of up to 16 atoms, by the force theorem, a k-mesh 1.5 times as fine, with the couplings faded out by 36 Å, changed the mean-field temperature by a median 1%. It changed those stiffnesses and magnon speeds that we would give as values by a median 3%, and one in ten by over 14%, and it reversed the order's stability against small turns in 9 of the metals."]}, "run_times": {"this_property": ["r²SCAN single point (5 atoms, 160 k-points, spin-polarised, light settings): 12 s on 4 vCPUs (AMD EPYC).", "r²SCAN single point with exchange couplings (5 atoms, 1,080 k-points, spin-polarised): 18 min on 8 vCPUs (Intel Xeon).", "UppASD, classical Heisenberg Monte Carlo temperature scan with the model's ground state (1 spin and 307 couplings per cell, supercells of some thousands of spins): 5.4 min on 2 vCPUs (AMD EPYC).", "Together these used 2.6 vCPU-hours."]}}